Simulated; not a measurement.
{"formula": "TiNi4Pd", "space_group": "F-43m", "property": "magnetic ground state among collinear orders", "method": {"name": "r²SCAN", "program": "dft", "known_error": "On metals of V to Ni other than oxides and halides in our tests, it told rightly whether a magnet has a net moment or is an antiferromagnet in 82 of 96, made strong magnets' net moments 14% too large on average, and gave moments to 13 of 22 that have no magnetic order. Its competing phases and elements may have used any of our builds. Put on one zero, their energies agreed within 0.13 meV per atom in nine of ten, but about one magnetic run in fifty ended in another state."}, "notes": ["The moments are spins alone, and a site's is that within a sphere whose radius is about 0.4 of its atom's shortest bond.", "Moments that are too large can reverse the polarisation's sign, as they do in iron.", "In our tests r²SCAN made most magnetic metals' net moments too large, a few by over half. A weak moment can be several times too large, and even a large one may not be real."], "caution": "Some of these results are doubtful; see the notes after them.", "structure": {"cell": {"a": 6.602}, "sites": [["Ti", "4a", 0, 0, 0], ["Ni", "16e", 0.6247, 0.6247, 0.6247], ["Pd", "4c", 0.25, 0.25, 0.25]], "relaxed_in": "r²SCAN", "starting_structure": "a calculated one from the Alexandria database"}, "values": {"magnetic_order": "ferrimagnetic", "kind_of_order_is_decided_in_this_method": false, "net_moment_μB_per_formula_unit": 1.17, "magnetisation_T": 0.19, "site_moments_μB": {"Ti": -0.23, "Ni": 0.39, "Pd": 0.05}, "spin_polarisation_at_fermi_level_percent": -52, "list_of_orders": [{"order": "the ground state's order (spins opposed in all of the Ni–Ti pairs at 2.74 Å)", "energy_meV_per_magnetic_atom": 0}, {"order": "no moments", "energy_meV_per_magnetic_atom": 3.2}]}, "ground_state": {"method": "r²SCAN", "program": "dft", "energy_above_hull_meV_per_atom": 44}, "notes_on_the_results": {"notes": ["By their coarse meshes of k-points, the list's energies can be several meV off.", "The polarisation is averaged over about 0.1 eV, and is negative since it favours the minority spin.", "The magnetic order is undecided, since the lowest states are too close to rank with confidence. One of them has no moments, and the values are for another. Spins are parallel out to 2.33 Å, and opposed in all of the Ni–Ti pairs at 2.74 Å. DFT often gives a metal weak moments that the real one lacks, so this one's may not be real.", "This is the lowest state found from 12 collinear starts. The list's distances and energies, per Ti or Ni atom, are from rougher runs with fewer k-points, on the structure relaxed from parallel spins. Some spins of a parallel start turned over by themselves, so there is no relaxed parallel state to compare with."]}}